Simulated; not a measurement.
{"formula": "BaCuNpSe3", "space_group": "P2_1/m", "property": "band gap", "method": {"name": "HSE06, without phonons or spin–orbit coupling", "program": "dft", "known_error": "We have no test on such magnets, and in our tests on four magnetic dioxides of actinides HSE06 missed the measured gap by 0.3 eV on average."}, "notes": ["The least direct gap is taken within one spin.", "HSE06 with spin–orbit coupling isn't set up here for magnets.", "Spin–orbit coupling, which is left out, splits a partly filled f shell, and may change this gap markedly.", "Coordinates of k are in the reciprocal axes of the conventional cell.", "The remaining notes are on the crystal's structure and ground state.", "A partly filled 5f shell has several states in r²SCAN, and a calculation can end in one that is up to 0.1 eV per atom above the lowest, with another gap and another ranking of the magnetic orders.", "The ground state's moments on neptunium are the spins alone, without the orbital moments that spin–orbit coupling brings. The real moments on neptunium, and their order, may be quite different, or they may vanish.", "r²SCAN puts the filled 5f levels of neptunium too high and the empty ones too low, so the real gap may be much wider than r²SCAN's.", "r²SCAN+rVV10 can choose the wrong magnetic order, or give one to a crystal that really has none."], "caution": "The crystal's structure or ground state is in some doubt; see the notes after the results.", "structure": {"cell": {"a": 4.215, "b": 10.856, "c": 7.27, "beta": 106.87}, "sites": [["Ba", "2e", 0.2534, 0.25, 0.5096], ["Cu", "2e", 0.5263, 0.25, 0.0656], ["Np", "2a", 0, 0, 0], ["Se", "2e", 0.9296, 0.25, 0.8633], ["Se", "4f", 0.3632, 0.5677, 0.7252]], "relaxed_in": "r²SCAN+rVV10", "starting_structure": "a calculated one from the Open Quantum Materials Database"}, "values": {"band_gap_eV": 0.99, "gap_type": "indirect", "valence_top_at": "Γ", "conduction_bottom_at": "zone-boundary point k = (0, 0, 0.5)", "least_direct_gap_eV": 1.22, "least_direct_gap_at": "zone-boundary point k = (0, 0, 0.5)", "band_gap_with_spin_orbit_eV": null}, "ground_state": {"method": "r²SCAN+rVV10", "program": "dft", "energy_above_hull_meV_per_atom": 0, "band_gap_eV": 0.27, "band_gap_with_spin_orbit_eV": 0.0, "magnetic_order": "ferromagnetic", "kind_of_order_is_decided_in_this_method": false}, "notes_on_the_results": {"notes": ["Both edges belong to the majority spin.", "The remaining notes are on the crystal's structure and ground state.", "The crystal's structure is within 0.1 Å of space group Cmcm.", "The magnetic order is undecided, since the lowest states are too close to rank with confidence.", "The gap depends on the order: in r²SCAN+rVV10 and on the same k-points, another state, with opposed spins and no net moment, has a gap that is 0.19 eV wider."]}, "run_times": {"this_property": ["HSE06 single point with band energies, 2 runs (12 atoms, 24 k-points, bands at 5 k-points, spin-polarised): 6.8 to 75 min each on 16 vCPUs.", "PBEsol+U single point, with its SCF unconverged (12 atoms, 8 k-points, spin-polarised): 86 s on 4 vCPUs (Intel Xeon).", "PBEsol+U single point, 2 runs (12 atoms, 8 k-points, spin-polarised): 22 s to 5.8 min each on 4 vCPUs (Intel Xeon).", "PBEsol+U search for the lowest filling of the orbitals (12 atoms, 8 k-points, spin-polarised, light settings): 4.7 min on 4 vCPUs (Intel Xeon).", "Together these used 23 vCPU-hours."]}}